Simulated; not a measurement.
{"formula": "KBaYBr6", "space_group": "P-31c", "property": "electric field gradients and quadrupole couplings", "method": {"name": "r²SCAN+rVV10", "program": "dft", "known_error": "In our tests on 74 crystals, 83 quadrupole couplings of various elements lay typically 10% from the measured ones, and within 25% four times in five, though small ones can be far off."}, "notes": ["The gradients are for atoms at rest. Vzz is the tensor's principal value of largest size. A coupling is the size of eQVzz/h, for the isotope's tabulated quadrupole moment Q (Stone, IAEA, INDC(NDS)-0833, 2021).", "The remaining notes are on the crystal's structure and ground state.", "The gap of a halide in r²SCAN+rVV10 is typically 25 to 35% too narrow, by our tests."], "caution": "Some of these results are doubtful; see the notes after them.", "values": {"sites": {"K": {"Vzz_1e21_V_per_m2": 0.59, "asymmetry": 0.0, "isotope": "39K", "quadrupole_coupling_size_MHz": 0.865, "highest_NQR_line_MHz": 0.433}, "Ba": {"Vzz_1e21_V_per_m2": 5.36, "asymmetry": 0.0, "isotope": "137Ba", "quadrupole_coupling_size_MHz": 30.6, "highest_NQR_line_MHz": 15.3}, "Y": {"Vzz_1e21_V_per_m2": 0.38, "asymmetry": 0.0}, "Br": {"Vzz_1e21_V_per_m2": 8.0, "asymmetry": 0.96, "Vzz_axis": "towards a neighbouring Y", "isotope": "79Br", "quadrupole_coupling_size_MHz": 59.7, "highest_NQR_line_MHz": 34.1}}}, "structure": {"cell": {"a": 7.874, "c": 12.846}, "sites": [["K", "2b", 0, 0, 0], ["Ba", "2c", "1/3", "2/3", 0.25], ["Y", "2d", "2/3", "1/3", 0.25], ["Br", "12i", 0.0401, 0.3779, 0.6252]], "relaxed_in": "r²SCAN+rVV10", "starting_structure": "a calculated one from the Alexandria database"}, "ground_state": {"method": "r²SCAN+rVV10", "program": "dft", "energy_above_hull_meV_per_atom": 62, "magnetic_order": "none"}, "notes_on_the_results": {"notes": ["By Löwdin's projections, Br's p orbital along the axis of Vzz holds 1.79 electrons, and the two across it 1.86 each on average. These counts move charge from anions to cations, so they compare only between sites with like neighbours, and to about 0.03 electron. In our tests an imbalance of under 0.2 electron followed the gradient poorly.", "Where the asymmetry is near 1, Vzz's sign and axis say little."]}, "run_times": {"this_property": ["r²SCAN+rVV10 single point with electric field gradients (18 atoms, 75 k-points): 13 s on 16 vCPUs (Intel Xeon).", "r²SCAN+rVV10 single point (18 atoms, 75 k-points): 20 s on 16 vCPUs (Intel Xeon).", "Together these used 8.8 vCPU-minutes."]}}